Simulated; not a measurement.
{"subject": "a clean grain boundary", "material": "Cu (fcc)", "boundary": "Σ3 (22-1)/(001)[1-10] asymmetric tilt boundary", "method": "Plane-wave PAW DFT in our DFT code, at 0 K, without vibrations or spin–orbit coupling. The cell is a periodic bicrystal of 42 atoms, with two equivalent boundaries about 13 Å apart. r²SCAN relaxed its atoms (to 0.01 eV/Å, from a shaken start in place of the program's test for saddles) and its third vector, with the other two held at r²SCAN's bulk lattice. The boundary's energy is the bicrystal's excess over the perfect crystal, on the same k-points in the plane. The work of separation is the energy to part one boundary into two faces in the same repeat, so it has no plastic work and no larger reconstruction. The faces are as the cut leaves them, and may keep part of the boundary. r²SCAN relaxed the faces on a coarser mesh, and their energy is on the bicrystal's. The values in PBEsol and RPBE are single points on r²SCAN's structures, scaled evenly to each method's own bulk volume. The bicrystal's mesh has 168 k-points, a Gaussian smearing of 0.15 eV is extrapolated to none, and the smooth cutoff's middle is 450 eV in r²SCAN, 450 eV in PBEsol and 450 eV in RPBE. The search for lower electronic states was on for these energies.", "search": "Potentials only proposed the structures. 959 trials, many with annealing, varied the grains' slide and the boundary's number of atoms, in repeats of up to 3 coincidence cells. Most ran on the learned potential NEP89, and the learned potential PET-MAD ranked the best. The first two searches, which were independent, ended on the same energy. r²SCAN relaxed 2 candidates, and this is the lowest that ended soundly, or the simplest within 0.003 J/m² plus 0.7% of it. The cut is the weakest that the potential found among 21 flat and wavy ones, with the two weakest compared in r²SCAN.", "lab_check": "This sort missed its lab check, of clean boundaries in metals. The median of three of our higher-energy boundaries stood for a polycrystal. The energies were measured hot, and ours are at 0 K. Works of separation are unchecked.", "our_tests": "These are of samples from all our crystals. Of 62 boundaries searched again, about three times as long and from other seeds, 4 fell by 3 to 5% in energy and no other by over 1%. In 30, grains 1.7 times as thick changed the energy by 1.3% on average (at most 6.5%), and the excess volume by 0.03 Å (10% of its mean). Relaxing 13 again, with no symmetry and the program's own tolerances and test for saddles, left 12 within 0.5%, while one grain of the other transformed. On six, VASP's r²SCAN was within 3% of our DFT code's in the work of separation, and in the energy within 4%, or 0.003 J/m² for a twin of 0.02.", "geometry": {"disorientation_deg": 60.0, "lower_grain's_directions": {"x": "[1-10]", "y": "[-1-1-4]"}, "r²SCAN_lattice_constants_A": [3.576, 3.576, 3.576], "in_series": ["the misorientation of the (111) twin, on other planes through [1-10], at 54.7° (the plane's inclination to (111))"]}, "boundary_energy_J_m2": {"r²SCAN": 0.639, "PBEsol": 0.661, "RPBE": 0.516}, "work_of_separation_J_m2": {"r²SCAN": 2.88, "PBEsol": 3.03, "RPBE": 2.02}, "agreement": "The methods agree on the sign of the boundary's energy, and span 23% of r²SCAN's value. The methods agree on the sign of the work of separation, and span 35% of r²SCAN's value.", "r²SCAN_form": {"about": "A bond joins atoms within 3.05 Å. An atom is disturbed if its nearest shells, of twelve or more atoms, lie, as a root mean square, over a tenth of the shortest bond from their places in either grain. A hole's radius is the distance from its middle to the nearest nucleus. Counts are for one boundary.", "excess_volume_A3_per_A2": 0.16, "repeat_in_coincidence_cells": 1, "repeat's_area_A2": 19.2, "the_boundary's_plane_is": "no mirror or glide plane", "disturbed_atoms_per_nm2": 36.5, "net_bonds_missing_per_nm2": 10.4, "bonds_cut_in_separation_per_nm2": 52.1, "shortest_distances_A": {"bicrystal": {"Cu–Cu": 2.42}, "bulk": {"Cu–Cu": 2.53}}, "roomiest_hole's_radius_A": {"bicrystal": 1.9, "bulk": 1.79}}, "r²SCAN_sites": {"about": "The 11 most disturbed of the boundary's unlike sites, and then the bulk's.", "columns": ["element", "height_over_the_boundary_A", "in_each_repeat", "bonds", "shortest_bond_A", "mean_bond_A", "voronoi_volume_A3", "bader_charge_e"], "rows": [["Cu", -0.75, 1, 11, 2.42, 2.52, 11.7, 0.0], ["Cu", 1.44, 1, 11, 2.42, 2.48, 11.3, -0.02], ["Cu", 1.24, 1, 11, 2.42, 2.53, 11.9, 0.0], ["Cu", -0.86, 1, 13, 2.52, 2.66, 12.7, 0.03], ["Cu", -0.31, 1, 11, 2.42, 2.48, 11.1, -0.04], ["Cu", -1.96, 1, 11, 2.43, 2.51, 11.6, -0.02], ["Cu", 1.08, 1, 12, 2.44, 2.6, 12.3, 0.03], ["Cu", -2.97, 1, 12, 2.43, 2.58, 12.0, 0.02], ["Cu", -3.72, 1, 12, 2.46, 2.54, 11.4, -0.01], ["Cu", 3.02, 1, 12, 2.45, 2.54, 11.6, 0.01], ["Cu", -2.54, 1, 12, 2.43, 2.53, 11.4, 0.0], ["Cu", "bulk", null, 12, 2.53, 2.53, 11.4, 0.0]]}, "r²SCAN_structure": {"about": "The relaxed bicrystal, in Cartesian Å. One boundary lies at z = 12.68, and the other at about 2.", "cell": [[2.528, 0.0, 0.0], [0.0, 7.585, 0.0], [0.0, 2.568, 25.359]], "atoms": ["Cu 1.90 1.82 0.91", "Cu 1.90 6.93 1.10", "Cu 1.90 4.50 1.27", "Cu 0.63 2.90 2.66", "Cu 1.90 0.71 3.10", "Cu 0.63 6.05 3.21", "Cu 1.90 4.16 4.31", "Cu 0.63 1.93 4.89", "Cu 1.90 7.31 5.32", "Cu 0.63 5.32 6.07", "Cu 1.90 3.18 6.63", "Cu 0.63 1.02 7.18", "Cu 1.90 6.57 7.85", "Cu 0.63 4.41 8.40", "Cu 1.90 2.27 8.96", "Cu 0.63 7.86 9.71", "Cu 1.90 5.65 10.14", "Cu 0.63 3.42 10.72", "Cu 1.90 1.53 11.82", "Cu 0.63 6.88 11.93", "Cu 1.90 4.69 12.37", "Cu 0.63 3.09 13.76", "Cu 0.63 8.24 13.92", "Cu 0.63 5.76 14.12", "Cu 1.90 1.93 15.70", "Cu 1.90 4.37 15.70", "Cu 1.90 7.02 15.79", "Cu 0.63 5.69 17.49", "Cu 0.63 3.17 17.52", "Cu 0.63 8.26 17.54", "Cu 1.90 6.96 19.28", "Cu 1.90 4.44 19.30", "Cu 1.90 9.51 19.32", "Cu 0.63 8.23 21.07", "Cu 0.63 5.71 21.09", "Cu 0.63 3.19 21.10", "Cu 1.90 9.48 22.85", "Cu 1.90 6.98 22.87", "Cu 1.90 4.47 22.90", "Cu 0.63 3.13 24.60", "Cu 0.63 5.78 24.69", "Cu 0.63 8.23 24.69"]}, "run_times": ["search for the boundary's low forms, on the learned potential NEP89 (in LAMMPS) and the learned potential PET-MAD, 2 runs: 323 to 348 s each on 16 vCPUs (AMD EPYC).", "r²SCAN relaxation of the bulk, in our DFT code (1 atoms): 13 s on 16 vCPUs (AMD EPYC).", "r²SCAN relaxation of one form of the boundary, with single points of it and of the perfect crystal, in our DFT code, 2 runs (42 to 46 atoms): 105 to 169 s each on 16 vCPUs (AMD EPYC).", "r²SCAN single points of the bicrystal and the perfect crystal, in our DFT code (21 atoms): 702 s on 16 vCPUs (AMD EPYC).", "search for the weakest cut, on the learned potential PET-MAD (42 atoms): 28 s on 16 vCPUs (AMD EPYC).", "r²SCAN relaxation and single point of the cleaved cell, in our DFT code, 2 runs (42 atoms): 245 to 343 s each on 16 vCPUs (AMD EPYC).", "PBEsol relaxation of the bulk, in our DFT code (1 atoms): 12 s on 16 vCPUs (AMD EPYC).", "PBEsol single points of the bicrystal and the perfect crystal, in our DFT code (21 atoms): 337 s on 16 vCPUs (AMD EPYC).", "PBEsol single point of the cleaved cell, in our DFT code (42 atoms): 181 s on 16 vCPUs (AMD EPYC).", "RPBE relaxation of the bulk, in our DFT code (1 atoms): 13 s on 16 vCPUs (AMD EPYC).", "RPBE single points of the bicrystal and the perfect crystal, in our DFT code (21 atoms): 422 s on 16 vCPUs (AMD EPYC).", "RPBE single point of the cleaved cell, in our DFT code (42 atoms): 144 s on 16 vCPUs (AMD EPYC)."]}